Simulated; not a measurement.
{"formula": "CaCl2·2H2O", "space_group": "Pbcn", "property": "spin–orbit splittings at the band edges", "method": {"name": "r²SCAN with spin–orbit coupling", "program": "dft", "known_error": "In our tests on 11 semiconductors with no atom heavier than tellurium, r²SCAN's split-off energies were typically 5% under the measured ones (in Carrier and Wei, arXiv:cond-mat/0403409), while its gaps are usually too narrow, and its spin splittings have had only one test against measurement (Sakano et al., arXiv:1205.3005)."}, "notes": ["The bands, and so the gap, were made self-consistent with spin–orbit coupling, with no atom moved.", "The crystal has an inversion, which with time reversal keeps every level twofold, so no band's spins are split.", "Coordinates of k are in the reciprocal axes of the conventional cell.", "The remaining notes are on the crystal's structure and ground state.", "A real form can lie above another if it is made at high pressure or temperature. DFT can also misrank two forms, as r²SCAN puts rutile above anatase, and hcp Co above bcc.", "The gap in r²SCAN+rVV10 is typically 20 to 30% too narrow, by our tests."], "caution": "The crystal's structure or ground state is in some doubt; see the notes after the results.", "structure": {"cell": {"a": 5.85, "b": 7.326, "c": 11.83}, "sites": [["Ca", "4c", 0, 0.2389, 0.25], ["O", "8d", 0.2258, 0.2809, 0.611], ["H", "8d", 0.0795, 0.2172, 0.6123], ["H", "8d", 0.2695, 0.1508, 0.0405], ["Cl", "8d", 0.218, 0.0337, 0.8693]], "relaxed_in": "r²SCAN+rVV10", "starting_structure": "a measured one from the Crystallography Open Database"}, "values": {"r²SCAN_gap_without_the_coupling_eV": 6.08, "r²SCAN_gap_with_the_coupling_eV": 6.08, "valence_top_at": "near k = (0.29, 0, 0)", "conduction_bottom_at": "Γ", "valence_spin_splitting_meV": 0, "valence_spin_splitting_coefficient_α_eV_Å": 0, "conduction_spin_splitting_meV": 0, "conduction_spin_splitting_coefficient_α_eV_Å": 0}, "ground_state": {"method": "r²SCAN+rVV10", "program": "dft", "energy_above_hull_meV_per_atom": 18, "magnetic_order": "none"}, "notes_on_the_results": {"notes": ["Without the coupling, neither edge is a threefold level that lies clear of the other bands, so no split-off energy is given.", "The remaining notes are on the crystal's structure and ground state.", "The crystal lies 18 meV per atom above another structure of this formula, one built by analogy with a form of SrO₂H₄Cl₂, in space group C2/c."]}, "run_times": {"this_property": ["r²SCAN single point (36 atoms, 16 k-points): 17 s on 4 vCPUs (AMD EPYC).", "r²SCAN single point (36 atoms, 80 k-points): 10 s on 16 vCPUs (AMD EPYC).", "r²SCAN single point with band energies, 2 runs (36 atoms, 16 k-points): 9 s (bands at 12 k-points) and 13 s (bands at 59 k-points) on 16 vCPUs (AMD EPYC).", "r²SCAN+SOC single point with band energies (36 atoms, 16 k-points, with a search for the band edges over many further k-points): 30 s on 16 vCPUs (AMD EPYC).", "Together these used 18 vCPU-minutes."]}}